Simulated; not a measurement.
{"formula": "Ag2GaBSe4", "space_group": "I-4", "property": "point defect", "of": {"defect": "Si on B's site"}, "method": {"name": "r²SCAN supercell at one k-point, searched from several starting structures in PBEsol, corrected for its size, and set against HSE06's band edges", "program": "VASP 6.6.1, with our DFT code for the band edges and the permittivity, and pydefect 0.10.1 for the correction", "known_error": "Twenty donors' levels were 0.15 eV from measured ones on average, but the seven deeper than 0.1 eV were 0.4 off and the worst 1.4; formation energies were 0.5 eV off for Schottky and Frenkel pairs, nearly all in halides, and a like calculation of neutral oxygen vacancies was 0.8 eV off."}, "notes": ["Charges from +1 to −1 were calculated, in a supercell of 48 atoms whose images lie 10.6 Å apart. There, at one mean-value k-point, away from Γ, VASP relaxed twelve defect structures with PBEsol, and then, with r²SCAN, the best at each charge that the defect held. A relaxation stops, often at its first step in the second functional, once it is predicted to gain under 4 meV more in the first or 8 meV in the second, and that gain is counted. One that runs out of steps may have up to 50 meV left. The size correction (after Kumagai and Oba) uses a static permittivity of 10.1 to 11.0 by axis.", "The remaining notes are on the crystal's structure and ground state.", "r²SCAN puts Cu's and Ag's filled d levels too high, so such a compound's gap is typically 0.6 to 1.1 eV too narrow, and can close."], "caution": "Some of these results are doubtful; see the notes after them.", "structure": {"cell": {"a": 5.883, "c": 10.154}, "sites": [["Ag", "2a", 0, 0, 0], ["Ag", "2c", 0, 0.5, 0.25], ["Ga", "2b", 0, 0, 0.5], ["B", "2d", 0, 0.5, 0.75], ["Se", "8g", 0.1935, 0.2786, 0.6366]], "relaxed_in": "r²SCAN", "starting_structure": "a calculated one from the Alexandria database"}, "values": {"host_band_gap_eV": 1.93, "stable_charges": [1, -1], "further_charges_may_be_stable": true, "transition_levels": [{"charges": "+1/-1", "above_valence_band_eV": 1.85, "below_conduction_band_eV": 0.08}], "formation_energy_with_fermi_level_at_valence_band_top_eV": {"+1": 0.05, "-1": 3.75}, "formation_energy_with_fermi_level_in_mid_gap_eV": 1.01, "growth_for_these_energies": {"favours_the_defect": "most", "chemical_potentials_from_elements_at_0_K_eV": {"Si": -1.81, "B": -0.37}, "in_equilibrium_with": ["the phases into which the crystal would decompose, in its place", "solid BSe₂ from the Materials Project", "solid Ag₉GaSe₆ from the Materials Project", "solid AgGaSe₂ from the Materials Project", "solid Ag₈SiSe₆ from Alexandria"]}}, "ground_state": {"method": "r²SCAN", "program": "our DFT code", "energy_above_hull_meV_per_atom": 29, "magnetic_order": "none"}, "notes_on_the_results": {"notes": ["Aligned by the mean electrostatic potential, HSE06's valence-band top lies 0.39 eV below r²SCAN's, and its conduction-band bottom 0.23 eV above r²SCAN's, whose gap is 1.31 eV with the supercell's settings. Unless it is said below, a deep level stays put while those edges move, so its depth changes by that edge's shift.", "The level (+1/−1) takes more than one electron at once, but there the charge 0 lies 0.06 eV higher by a hydrogen-like estimate, so near that a negative U isn't shown.", "At a charge of +1, it has 4 Se at 2.26 Å, where B had 4 Se at 2.08 Å. At a charge of −1, it has 3 Se at 2.38 to 2.45 Å and 2 Ag at 2.65 to 2.69 Å, where B had 4 Se at 2.08 Å (of which 1 Se is now 3.76 Å away), and lies 1.7 Å off the site.", "These energies put the crystal 29 meV per atom above its competing phases of other formulas, which is within the functional's error, so it is taken as level with them, which narrows the chemical potentials' range or fixes them.", "The level (+1/−1) lies so near the conduction-band bottom that the charge −1 may not be stable. Only the nearest neighbours are listed, so longer bonds may be left out."]}, "run_times": {"this_property": ["Our DFT code, r²SCAN single point (8 atoms, 4×4×4 k-mesh): 5 s on 4 vCPUs (AMD EPYC 9R45).", "Our DFT code, HSE06 single point with band energies (8 atoms, 5×5×5 k-mesh, bands at 1 k-point): 82 s on 16 vCPUs (AMD EPYC).", "Our DFT code, r²SCAN single point with band energies (8 atoms, 5×5×5 k-mesh, bands at 4 k-points): 12 s on 4 vCPUs (AMD EPYC).", "Our DFT code, r²SCAN DFPT Γ-point phonons, permittivity and Born charges with their ground state (8 atoms, 128 k-points, 432-point k-mesh for the density and further k-points of its own for the field's response): 77 s on 16 vCPUs (AMD EPYC).", "pydefect, finite-size charge corrections, 12 runs: 2 to 3 s each on 4 vCPUs, summing to 33 s.", "Its runs, timed or not, include those on the perfect crystal, and any on an element, but not those behind its hull of competing phases."]}}